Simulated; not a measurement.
{"material": "amorphous P₀.₉Ta₀.₁O₂.₅ on InP", "family": "amorphous insulators on silicon, germanium and other cubic channels", "design": {"channel": "InP", "host": "P", "guest": "Ta", "share": 0.1, "nitrogen": 0}, "what": "one cell of amorphous P₀.₉Ta₀.₁O₂.₅", "formula": "Ta3O75P27", "method": "Quenched from the melt with the learned potential PET-MAD, which also gave the vibrations, and relaxed with its cell in r²SCAN (our DFT code). The gap with vibrations is from one snapshot, so its difference from the gap at rest is noisy. A gap is at Γ. It passes over one filled level for every 20 anions, and up to as many empty ones that are spread over fewer than ten atoms. The optical permittivity is from r²SCAN in VASP.", "check_against_measurements": {"summary": "This method failed its check, against internal photoemission from one group on 12 channels and photoemission from seven groups on silicon. Between channels, a change in the insulator's conduction edge over the channel's valence edge was 0.68 eV off (root mean square), where 0.5 was allowed and predicting no change gives 0.70. A change of insulator was 0.69 eV off for electrons, against 0.64, and 0.87 for holes, against 0.92. Without silica, both were about twice as far off as predicting no change. Against internal photoemission, the conduction edges of insulators other than silica lay 0.5 eV too low on silicon, on average, and 0.5 eV too high on germanium. Barriers for holes were 0.7 eV too high on average, and Al₂O₃'s and HfO₂'s on silicon 0.9 to 2.3 eV too high. Nine of the alloy channels weren't compared, SiGe among them. The channel's gap, which the barrier for electrons subtracts, is unchecked, as are the density, the permittivity and the bonds.", "properties": {}}, "caveats": ["By our own rule, a cell is partly crystallised if its cations' strongest Bragg peak is over half a perfect crystal's. Glassy ones have 0.15 to 0.4 of it, and some lie between.", "The hybrid's gaps of these glasses can miss those of real films by about 2 eV either way. Silica's is 9.9 eV against a measured 8.9 (Afanas'ev and Stesmans, 2000)."], "quench_ps": 14.1, "partly_crystallised": false, "density_g_cm3": 2.179, "optical_permittivity_zz": 2.053, "gap_ev": {"r2scan": 4.964, "hse06": 6.186, "dielectric_dependent_pbe0": 9.396, "dielectric_dependent_pbe0_with_vibrations": 9.101}, "cations": {"P": {"anions_around": 3.963, "median_bond_angstrom": 1.576}, "Ta": {"anions_around": 5.667, "median_bond_angstrom": 1.998}}, "largest_force_left_ev_angstrom": 0.137, "structure_from_learned_potential": {"lattice_angstrom": [[12.856, 0.0, 0.0], [0.0, 12.856, 0.0], [0.0, 0.0, 12.856]], "sites_fractional": [["O", 0.3181, 0.7145, 0.1089], ["O", 0.0088, 0.2063, 0.7703], ["O", 0.042, 0.8897, 0.9437], ["O", 0.0885, 0.0955, 0.3168], ["O", 0.2303, 0.8303, 0.8355], ["O", 0.7321, 0.8785, 0.35], ["P", 0.6793, 0.4707, 0.3216], ["P", 0.3828, 0.4447, 0.7448], ["P", 0.7238, 0.4174, 0.4915], ["P", 0.945, 0.6465, 0.3628], ["P", 0.1803, 0.0712, 0.8302], ["P", 0.4653, 0.9014, 0.418], ["P", 0.6236, 0.8505, 0.3437], ["O", 0.5579, 0.8202, 0.4478], ["O", 0.9229, 0.4852, 0.5711], ["O", 0.2432, 0.8693, 0.6124], ["P", 0.0974, 0.2678, 0.8036], ["O", 0.196, 0.8364, 0.3883], ["O", 0.9233, 0.0507, 0.4223], ["P", 0.8734, 0.4603, 0.8564], ["O", 0.8787, 0.6322, 0.062], ["O", 0.2799, 0.8817, 0.0145], ["O", 0.1436, 0.6125, 0.8172], ["P", 0.6515, 0.6666, 0.2096], ["O", 0.7446, 0.3138, 0.5287], ["O", 0.934, 0.802, 0.1554], ["O", 0.9294, 0.0377, 0.2233], ["O", 0.1644, 0.8264, 0.1661], ["O", 0.7867, 0.4582, 0.3883], ["O", 0.1255, 0.041, 0.5347], ["O", 0.6664, 0.4113, 0.2277], ["P", 0.1523, 0.4693, 0.1235], ["O", 0.9666, 0.6962, 0.901], ["P", 0.8783, 0.7042, 0.1599], ["O", 0.1069, 0.32, 0.9124], ["O", 0.3042, 0.6982, 0.4905], ["O", 0.2017, 0.1863, 0.81], ["O", 0.6175, 0.445, 0.4292], ["P", 0.1789, 0.3469, 0.4799], ["O", 0.0467, 0.7211, 0.3515], ["O", 0.2592, 0.0114, 0.2445], ["O", 0.071, 0.403, 0.5012], ["O", 0.204, 0.571, 0.1737], ["P", 0.214, 0.098, 0.2995], ["O", 0.4033, 0.5665, 0.2124], ["O", 0.7358, 0.5087, 0.5753], ["O", 0.9982, 0.5426, 0.3993], ["P", 0.8558, 0.6738, 0.943], ["O", 0.6048, 0.6244, 0.1174], ["O", 0.8317, 0.4556, 0.7365], ["P", 0.9872, 0.0279, 0.3337], ["O", 0.536, 0.9386, 0.3204], ["O", 0.0814, 0.0217, 0.1024], ["Ta", 0.1189, 0.9098, 0.6288], ["O", 0.2207, 0.2053, 0.2402], ["O", 0.8213, 0.5685, 0.8918], ["O", 0.0421, 0.844, 0.5068], ["O", 0.9895, 0.2062, 0.1324], ["O", 0.1633, 0.7263, 0.9946], ["O", 0.9214, 0.6223, 0.2455], ["P", 0.0287, 0.5158, 0.5187], ["O", 0.1782, 0.4829, 0.0062], ["O", 0.1391, 0.2325, 0.5024], ["O", 0.7625, 0.7188, 0.1959], ["O", 0.3825, 0.8301, 0.3583], ["O", 0.2582, 0.116, 0.4118], ["P", 0.311, 0.628, 0.1964], ["P", 0.835, 0.5363, 0.6448], ["P", 0.9787, 0.0948, 0.1265], ["O", 0.4222, 0.882, 0.8727], ["O", 0.1324, 0.3637, 0.7374], ["O", 0.2281, 0.3787, 0.165], ["P", 0.0384, 0.9935, 0.9896], ["O", 0.8634, 0.6891, 0.4273], ["O", 0.8397, 0.3708, 0.9148], ["P", 0.3129, 0.8928, 0.8936], ["O", 0.3702, 0.3265, 0.2961], ["P", 0.2068, 0.1282, 0.5267], ["O", 0.1296, 0.0136, 0.7437], ["O", 0.9288, 0.0445, 0.0202], ["O", 0.2898, 0.4579, 0.8243], ["P", 0.2929, 0.7549, 0.3947], ["O", 0.2777, 0.0173, 0.8737], ["O", 0.092, 0.5942, 0.5687], ["P", 0.0767, 0.8279, 0.397], ["O", 0.0305, 0.9111, 0.3235], ["O", 0.8476, 0.6447, 0.6712], ["O", 0.9911, 0.4847, 0.8479], ["O", 0.283, 0.1403, 0.6084], ["O", 0.0615, 0.8113, 0.7282], ["O", 0.667, 0.5939, 0.3096], ["Ta", 0.1444, 0.4644, 0.8587], ["O", 0.7819, 0.7584, 0.9407], ["O", 0.5923, 0.7618, 0.2629], ["O", 0.2701, 0.385, 0.5331], ["P", 0.262, 0.3201, 0.2677], ["Ta", 0.0997, 0.7441, 0.8537], ["P", 0.2222, 0.7903, 0.0762], ["O", 0.0445, 0.4583, 0.1534], ["O", 0.4284, 0.3413, 0.7473], ["O", 0.1793, 0.3555, 0.3545], ["O", 0.2698, 0.6896, 0.2956], ["O", 0.0982, 0.0759, 0.9228], ["O", 0.4243, 0.9738, 0.4928], ["O", 0.4106, 0.5407, 0.6923]]}, "structure_after_r2scan": {"lattice_angstrom": [[11.975, -0.176, -1.248], [-0.176, 12.854, 0.428], [-1.248, 0.428, 12.916]], "sites_fractional": [["O", 0.312, 0.7172, 0.1671], ["O", 0.0257, 0.2515, 0.731], ["O", 0.0276, 0.896, 0.9298], ["O", 0.0914, 0.0992, 0.3125], ["O", 0.2441, 0.8416, 0.8864], ["O", 0.7255, 0.9045, 0.237], ["P", 0.6147, 0.4646, 0.2757], ["P", 0.434, 0.398, 0.9647], ["P", 0.691, 0.4194, 0.4542], ["P", 0.9185, 0.661, 0.3342], ["P", 0.1836, 0.0816, 0.8441], ["P", 0.4995, 0.9034, 0.3755], ["P", 0.6239, 0.8612, 0.2668], ["O", 0.6149, 0.8369, 0.3896], ["O", 0.9474, 0.4701, 0.5674], ["O", 0.2696, 0.8684, 0.6549], ["P", 0.1227, 0.292, 0.8036], ["O", 0.2174, 0.8208, 0.4152], ["O", 0.9122, 0.0416, 0.3822], ["P", 0.876, 0.4541, 0.8235], ["O", 0.861, 0.6344, 0.0255], ["O", 0.2691, 0.8896, 0.0717], ["O", 0.1649, 0.628, 0.8423], ["P", 0.6017, 0.6643, 0.1508], ["O", 0.698, 0.3242, 0.5198], ["O", 0.8908, 0.8141, 0.1057], ["O", 0.9276, 0.0272, 0.1881], ["O", 0.1417, 0.815, 0.1942], ["O", 0.7359, 0.4222, 0.3433], ["O", 0.1422, 0.0415, 0.5371], ["O", 0.555, 0.4067, 0.1898], ["P", 0.1368, 0.4647, 0.1415], ["O", 0.9544, 0.6952, 0.8762], ["P", 0.8439, 0.7095, 0.1113], ["O", 0.1189, 0.3262, 0.915], ["O", 0.3804, 0.7179, 0.5329], ["O", 0.2191, 0.1963, 0.8309], ["O", 0.5741, 0.4664, 0.3878], ["P", 0.1872, 0.347, 0.4734], ["O", 0.0402, 0.7203, 0.3552], ["O", 0.2672, 0.0027, 0.2853], ["O", 0.0691, 0.4035, 0.4634], ["O", 0.1911, 0.5626, 0.2074], ["P", 0.2265, 0.0967, 0.3187], ["O", 0.4102, 0.5589, 0.2605], ["O", 0.747, 0.5204, 0.5121], ["O", 0.9518, 0.5496, 0.387], ["P", 0.8354, 0.663, 0.8981], ["O", 0.5097, 0.6322, 0.0698], ["O", 0.8225, 0.4586, 0.6975], ["P", 0.985, 0.0233, 0.3105], ["O", 0.5124, 0.9331, 0.255], ["O", 0.083, 0.0302, 0.0811], ["Ta", 0.1365, 0.9138, 0.6381], ["O", 0.2412, 0.1985, 0.2477], ["O", 0.8123, 0.5508, 0.8571], ["O", 0.0577, 0.8394, 0.508], ["O", 0.9781, 0.2042, 0.1033], ["O", 0.1467, 0.7318, 0.0221], ["O", 0.9001, 0.6377, 0.2146], ["P", 0.0334, 0.5111, 0.4963], ["O", 0.1495, 0.4965, 0.0284], ["O", 0.1491, 0.2335, 0.5093], ["O", 0.7134, 0.703, 0.1128], ["O", 0.4005, 0.8162, 0.3566], ["O", 0.2774, 0.1273, 0.4338], ["P", 0.3085, 0.619, 0.2456], ["P", 0.8514, 0.5338, 0.6068], ["P", 0.9699, 0.0931, 0.0961], ["O", 0.4422, 0.9057, 0.9838], ["O", 0.1837, 0.3933, 0.7654], ["O", 0.2337, 0.379, 0.1775], ["P", 0.0221, 0.0006, 0.9655], ["O", 0.8297, 0.715, 0.3678], ["O", 0.8508, 0.356, 0.875], ["P", 0.3204, 0.908, 0.9661], ["O", 0.394, 0.3252, 0.3353], ["P", 0.2286, 0.1325, 0.5413], ["O", 0.1552, 0.024, 0.7467], ["O", 0.9061, 0.0449, 0.9846], ["O", 0.3286, 0.4712, 0.9348], ["P", 0.3282, 0.7493, 0.4266], ["O", 0.2746, 0.0285, 0.9309], ["O", 0.1194, 0.5869, 0.5371], ["P", 0.0881, 0.8227, 0.4041], ["O", 0.0415, 0.9111, 0.3216], ["O", 0.8821, 0.6412, 0.6273], ["O", 0.9991, 0.4928, 0.8277], ["O", 0.3171, 0.1423, 0.6334], ["O", 0.0653, 0.8237, 0.7326], ["O", 0.6492, 0.5823, 0.2461], ["Ta", 0.1669, 0.479, 0.8842], ["O", 0.745, 0.7364, 0.8654], ["O", 0.5723, 0.7586, 0.2131], ["O", 0.2866, 0.3953, 0.5333], ["P", 0.2774, 0.3136, 0.2841], ["Ta", 0.1009, 0.7516, 0.8656], ["P", 0.2065, 0.7909, 0.1163], ["O", 0.0263, 0.439, 0.1645], ["O", 0.4024, 0.2945, 0.0034], ["O", 0.1834, 0.3372, 0.3505], ["O", 0.2795, 0.6612, 0.3501], ["O", 0.0709, 0.0847, 0.8915], ["O", 0.4888, 0.9797, 0.4488], ["O", 0.5376, 0.4434, 0.939]]}, "run_times": ["r²SCAN and HSE06 on the channel's crystal in our DFT code (8 atoms): 28 s on 16 vCPUs (AMD EPYC).", "melt, quench and vibrations of the glass with PET-MAD, 6 runs (105 atoms): 2,203 to 3,036 s each on 4 vCPUs (AMD EPYC).", "r²SCAN relaxation of the glass in our DFT code, 6 runs (105 atoms): 554 to 1,867 s each on 16 vCPUs (AMD EPYC, Intel Xeon).", "levels of the glass in our DFT code, once with HSE06 and twice with dielectric-dependent PBE0, 6 runs (105 atoms): 266 to 428 s each on 16 vCPUs (AMD EPYC).", "melt and quench of the insulator on the channel with PET-MAD, 10 runs (247 atoms): 791 to 1,487 s each on 16 vCPUs (AMD EPYC, Intel Xeon).", "r²SCAN relaxation of the stack in our DFT code, 10 runs (247 atoms): 328 to 906 s each on 16 vCPUs (AMD EPYC, Intel Xeon)."]}